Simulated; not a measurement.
{"formula": "Ba3Sn2O7", "space_group": "I4/mmm", "property": "Seebeck coefficient against doping and temperature", "of": {"carriers": "holes"}, "method": {"name": "Boltzmann equation at a constant relaxation time, on HSE06's bands with spin–orbit coupling", "program": "The DFT code and BoltzTraP2 26.3.1", "known_error": "In our only tests with gaps over 1 eV in r²SCAN, on three oxides and TiCoSb, whose gaps reach 2.2 eV, it fell short of all 14 measured coefficients, typically by a third. Our tests had bands that were fitted to HSE06's levels at fewer k-points. Our checks add no k-points between the lines that a note describes, so a value can occasionally be off by several times what they show, above all where many bands cross near an edge, as in a supercell."}, "notes": ["Each mass is that of one parabolic band with as many holes and the same conductivity or Seebeck coefficient.", "The values without an axis are for grains of all orientations side by side.", "While one sign of carrier conducts, the coefficient depends on how the relaxation time changes with energy, and not on its length. The second set of values has scattering in proportion to the density of states, which in doped crystals missed measurements by more, nearly always falling short, and sometimes had the wrong sign.", "Doping only moves the Fermi level in the static crystal's bands, which is crude at 10²¹ per cm³. Phonon drag and polarons are left out, and whether the crystal can be so doped or so heated isn't calculated.", "The remaining notes are on the crystal's structure and ground state.", "The gap in r²SCAN is typically 20 to 30% too narrow, by our tests."], "caution": "Some of these results are doubtful; see the notes after them.", "values": {"net_doping_per_cm3": [1e+18, 1e+19, 1e+20, 1e+21], "seebeck_coefficient_microvolt_per_K": {"300 K": [738, 540, 343, 154], "600 K": [808, 610, 412, 216], "900 K": [859, 661, 463, 267]}, "seebeck_coefficient_with_scattering_by_density_of_states_microvolt_per_K": {"300 K": [683, 485, 290, 121], "600 K": [782, 584, 387, 197], "900 K": [829, 631, 432, 237]}, "seebeck_coefficient_by_axis_microvolt_per_K": {"a": {"300 K": [743, 545, 348, 163], "600 K": [824, 626, 428, 233], "900 K": [880, 681, 483, 288]}, "c": {"300 K": [733, 535, 338, 145], "600 K": [789, 591, 392, 194], "900 K": [827, 629, 431, 233]}}, "conductivity_over_relaxation_time_1e18_per_ohm_m_s": {"300 K": [0.01, 0.1, 0.99, 8.6], "600 K": [0.0069, 0.069, 0.68, 6.3], "900 K": [0.0055, 0.055, 0.54, 5.2]}, "conductivity_over_relaxation_time_by_axis_1e18_per_ohm_m_s": {"a": {"300 K": [0.0077, 0.077, 0.76, 6.7], "600 K": [0.0057, 0.057, 0.57, 5.4], "900 K": [0.005, 0.05, 0.49, 4.8]}, "c": {"300 K": [0.015, 0.15, 1.5, 13], "600 K": [0.0092, 0.092, 0.91, 8.2], "900 K": [0.0065, 0.065, 0.65, 6.0]}}, "fermi_level_below_the_valence_band_top_eV": {"300 K": [-0.16, -0.1, -0.04, 0.03], "600 K": [-0.38, -0.26, -0.14, -0.02], "900 K": [-0.62, -0.44, -0.26, -0.08]}, "conductivity_mass_in_electron_masses": {"300 K": [2.8, 2.8, 2.8, 3.3], "600 K": [4.1, 4.1, 4.1, 4.5], "900 K": [5.1, 5.1, 5.2, 5.4]}, "seebeck_mass_in_electron_masses": {"300 K": [6.7, 6.7, 6.6, 6.4], "600 K": [5.7, 5.7, 5.7, 5.5], "900 K": [5.7, 5.7, 5.6, 5.6]}, "highest_power_factor_over_relaxation_time_1e10_W_per_m_K2_s": {"300 K": 21, "600 K": 29, "900 K": 37}, "doping_at_that_power_factor_per_cm3": {"300 K": 7e+20, "600 K": 1e+21, "900 K": 1e+21}, "seebeck_coefficient_at_that_power_factor_microvolt_per_K": {"300 K": 178, "600 K": 216, "900 K": 267}, "gap_of_these_bands_eV": 3.53}, "structure": {"cell": {"a": 4.148, "c": 21.564}, "sites": [["Ba", "2a", 0, 0, 0], ["Ba", "4e", 0, 0, 0.1853], ["Sn", "4e", 0, 0, 0.4038], ["O", "2b", 0, 0, 0.5], ["O", "4e", 0, 0, 0.3084], ["O", "8g", 0, 0.5, 0.0952]], "relaxed_in": "r²SCAN", "starting_structure": "a calculated one from the Open Quantum Materials Database"}, "ground_state": {"method": "r²SCAN", "program": "dft", "energy_above_hull_meV_per_atom": 0, "magnetic_order": "none"}, "notes_on_the_results": {"notes": ["HSE06's levels were calculated at every k-point. A rough fit to them, from r²SCAN's bands, served only to choose the first of those k-points.", "The bands have a gap of 3.53 eV, against a gap of 2.62 eV in r²SCAN with spin–orbit coupling.", "Within 0.3 eV of their top, the valence bands have maxima at a point near k = (0.37, 0, 1) (4 valleys), at the zone-boundary point k = (0.5, 0.5, 0) (2 valleys, 0.02 eV lower), at the zone-boundary point k = (0.5, 0.5, 0.5) (2 valleys, 0.18 eV lower), at the zone-boundary point k = (0.5, 0.5, 0.5) (2 valleys, 0.20 eV lower) and further off at other points. Here k is in the reciprocal axes of the conventional cell. Valleys with a barrier of under 15 meV between them count as one. Where two bands cross, the interpolation can make the crossing look like a valley.", "The sums count the calculated bands' states within 1.2 eV of the band edges, with BoltzTraP2's limit on the Fermi function's argument (fd._FD_XMAX) set to 60. For the second set, our script finds the mean squared velocity at each energy in bins of 0.005 meV, on up to eight randomly shifted k-meshes.", "BoltzTraP2 interpolated the bands from 394 k-points that symmetry leaves distinct, and misses further points near the edges by about 1 meV. The crystal's lattice planes lie up to 10.8 Å apart, so each k-point near a band edge was put on a line of 12 across the zone, at right angles to those planes. As a check, the sums were repeated with lines of half as many, and with a Fourier series that is smoother from one line to the next, each time with other random shifts. That changes the given tables of Seebeck coefficients and conductivities by 2% or less, with a coefficient's size taken as at least 86 μV/K and at most 500.", "The highest power factor is sought among the dopings of 10¹⁷ to 10²¹ per cm³ that give the coefficient the carriers' own sign, and leave the Fermi level within 0.5 eV of the gap. At 600 and 900 K it is still rising at one of those limits."]}, "run_times": {"this_property": ["r²SCAN+SOC single point with band energies, 4 runs (12 atoms, 64 k-points): from 10 s (bands at 26 k-points) to 18 s (bands at 111 k-points) on 16 vCPUs (AMD EPYC), summing to 55 s.", "r²SCAN+SOC single point with band energies (12 atoms, 64 k-points, bands at 6 k-points): 21 s on 4 vCPUs (AMD EPYC).", "Gaussian-process model of a hybrid's correction to the bands, 4 runs: 1 to 2 s each on 4 vCPUs (AMD EPYC), summing to 5 s.", "HSE06+SOC single point with band energies, 8 runs (12 atoms, 25 k-points, light settings): from 69 s (bands at 14 k-points) to 14 min (bands at 91 k-points) on 16 vCPUs, summing to 41 min.", "BoltzTraP2, band interpolation and Boltzmann transport, 3 runs (12 atoms, 13 bands): from 24 s to 28 s (both of those: 394 irreducible k-points) on 4 vCPUs (AMD EPYC), summing to 76 s.", "BoltzTraP2, band interpolation and search for valleys (12 atoms, 13 bands, 149 irreducible k-points): 5 s on 4 vCPUs (AMD EPYC).", "Together these used 11 vCPU-hours."]}}